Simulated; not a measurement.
{"formula": "PtSn", "space_group": "Pnma", "property": "Bader charges", "method": {"name": "r²SCAN, with Bader's analysis of the density", "program": "our DFT code", "known_error": "In our tests on over 100 crystals, our DFT code's and VASP's mean charges of an element differed by 0.01 e in the median, and by about 0.3 e at most, in perchlorates, where our DFT code's match a calculation with all the electrons."}, "notes": ["A Bader charge is not an oxidation state: in a salt it's usually smaller, and in an alloy it also counts how the atoms share the space.", "Our own script averages the atoms' charges, and gives any maximum of the density on a bond between two like atoms of a non-metal or metalloid to those atoms.", "Electrons between the atoms, as in an electride, count as an atom's unless the density has a maximum there.", "The values leave out spin–orbit coupling."], "values": {"mean_charges_e": {"Pt": -0.89, "Sn": 0.89}, "mean_basin_volumes_Å3": {"Pt": 21.6, "Sn": 17.5}}, "structure": {"cell": {"a": 6.158, "b": 3.974, "c": 6.401}, "sites": [["Pt", "4c", 0.0078, 0.25, 0.1929], ["Sn", "4c", 0.1927, 0.25, 0.5934]], "relaxed_in": "r²SCAN", "starting_structure": "a calculated one from the Alexandria database"}, "ground_state": {"method": "r²SCAN", "program": "our DFT code", "energy_above_hull_meV_per_atom": 77, "magnetic_order": "none"}, "notes_on_the_results": {"notes": ["The remaining notes are on the crystal's structure and ground state.", "The crystal lies 77 meV per atom above another structure of this formula, a measured one (COD 1539840) in space group P6_3/mmc."]}, "run_times": {"this_property": ["Our DFT code, r²SCAN single point with Bader charges (8 atoms, 540 k-points): 66 s on 4 vCPUs (Intel Xeon)."]}}